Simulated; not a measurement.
{"formula": "La2SnGe", "space_group": "P2_1/m", "property": "plasma frequency and Fermi velocity", "method": {"name": "r²SCAN", "program": "The DFT code and BoltzTraP2 26.3.1", "known_error": "In our tests on 28 metals, its plasma frequencies missed the measured ones by 13% in the median and were mostly too high, most of all in the magnets Fe and FeSn, at 1.7 and 2.6 times the measured."}, "notes": ["BoltzTraP2 interpolated the bands from 670 irreducible k-points. The sums over the Fermi surface are at 300 K, without spin–orbit coupling. The plasma frequency is Drude's, unscreened. All electrons are taken to have one mean free path λ, which isn't calculated. Correlations that make electrons heavier are left out."], "values": {"plasma_frequency_eV": 2.8, "rms_fermi_velocity_1e5_m_per_s": 3.52, "resistivity_times_mean_free_path_1e-16_ohm_m2": 23.3, "lowest_plasma_frequency_eV": 1.34, "highest_plasma_frequency_eV": 4.03, "resistivity_times_mean_free_path_along_best_axis_1e-16_ohm_m2": 11.1, "resistivity_times_mean_free_path_along_worst_axis_1e-16_ohm_m2": 93.1}, "structure": {"cell": {"a": 6.323, "b": 4.269, "c": 9.212, "beta": 107.09}, "sites": [["La", "2e", 0.1951, 0.25, 0.4238], ["La", "2e", 0.7176, 0.25, 0.9382], ["Sn", "2e", 0.6274, 0.25, 0.2893], ["Ge", "2e", 0.1225, 0.25, 0.7932]], "relaxed_in": "r²SCAN", "starting_structure": "a calculated one from the Alexandria database"}, "ground_state": {"method": "r²SCAN", "program": "dft", "energy_above_hull_meV_per_atom": 23, "magnetic_order": "none"}, "notes_on_the_results": {"notes": ["The plasma frequency is 4.03 eV along b, 2.33 at 18° from a and 1.34 at 18° from the normal to the ab plane, with a root mean square of 2.80. On their own k-mesh, these sums have 0.72 states per eV and atom at the Fermi level.", "The resistivity times λ is 11.1 × 10⁻¹⁶ Ω m² along b, 36.6 at 17° from a and 93.1 at 17° from the normal to the ab plane, with a harmonic mean of 23.3."]}, "run_times": {"this_property": ["r²SCAN single point with band energies, 5 runs (8 atoms, 200 k-points): from 11 s (bands at 95 k-points) to 26 s (bands at 670 k-points) on 16 vCPUs (AMD EPYC), summing to 89 s.", "BoltzTraP2, band interpolation and Boltzmann transport, 3 runs (8 atoms, 6 bands): from 3 s (95 irreducible k-points) to 5 s (670 irreducible k-points) on 4 vCPUs (AMD EPYC), summing to 12 s.", "Together these used 25 vCPU-minutes."]}}